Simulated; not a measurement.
{"formula": "Ti(SO3)2", "space_group": "P2_1/c", "property": "phonon spectrum", "method": {"name": "harmonic phonons by finite displacements in r²SCAN+U", "program": "The DFT code for the forces and phonopy 4.13 for the interpolation, with our own scripts for the force constants and sums", "known_error": "In our tests of r²SCAN on insulators without moments, the highest optical frequency at Γ, without any longitudinal shift, was typically 1.3% from the measured one (91 crystals) and the entropy at 298 K 1.2% (62), with nine in ten within about 6 and 4%, but one soft polar mode was 30% too low."}, "notes": ["The force constants are from frozen waves at 8 distinct wavevectors, on a superlattice that is at least 9 Å across.", "The LO–TO splitting is from Born charges and ε∞ found by perturbation theory with r²SCAN+U.", "The optical frequencies at Γ are without the shift of the longitudinal modes.", "The sums over the modes are given whether or not the crystal survives to each temperature, and leave out anharmonicity and thermal expansion.", "An instability between the calculated wavevectors could be missed, as could a weak one to a uniform strain.", "The Debye temperature is that of a Debye spectrum with the same mean frequency, and can lie far from the usual one, which rests on the sound waves.", "The dispersion's lines are in the reciprocal axes of the conventional cell, and run from Γ up to the wave that doubles the primitive cell. A point with * is interpolated, which is least sure for the lowest branches, and can make a real mode imaginary. At ζ = 0 the longitudinal modes have their shift for that direction. On a superlattice under 10 Å across, a low mode with * can be off by half or more, as one was in our test of HfVGe. Here the interpolation may well make the lowest modes too soft.", "Wavevectors q are in the reciprocal axes of the conventional cell.", "The remaining notes are on the crystal's structure and ground state.", "In our tests on oxides, the gap in r²SCAN with a U missed measured ones by 0.5 eV on average, and was about as often too wide as too narrow."], "caution": "Some of these results are doubtful; see the notes after them.", "structure": {"cell": {"a": 4.69, "b": 8.009, "c": 6.809, "beta": 111.29}, "sites": [["Ti", "2a", 0, 0, 0], ["S", "4e", 0.3538, 0.1366, 0.6832], ["O", "4e", 0.1263, 0.0449, 0.7573], ["O", "4e", 0.2433, 0.1803, 0.1608], ["O", "4e", 0.3509, 0.6503, 0.6195]], "relaxed_in": "r²SCAN+U (U = 1.4 eV on Ti)", "starting_structure": "a guess, made by putting other elements into another crystal's structure, and relaxing or resizing it with learned potentials"}, "values": {"has_imaginary_modes": false, "highest_frequency_cm-1": 1074, "optical_frequencies_at_gamma_cm-1": [47, 64, 70, 101, 126, 126, 131, 155, 170, 194, 201, 201, 218, 218, 238, 246, 248, 279, 285, 286, 301, 303, 313, 322, 377, 381, 391, 469, 479, 479, 483, 488, 490, 493, 502, 609, 638, 644, 644, 790, 791, 802, 835, 836, 837, 863, 989, 989, 1003, 1030, 1051], "highest_longitudinal_frequency_at_gamma_cm-1": 1069, "frequencies_at_zone_boundary_cm-1": {"q = (0, 1/2, 0)": [33, 33, 76, 76, 88, 88, 103, 103, 146, 146, 160, 160, 188, 188, 211, 211, 228, 228, 262, 262, 271, 271, 299, 299, 316, 316, 356, 356, 431, 431, 468, 468, 480, 480, 492, 492, 518, 518, 629, 629, 642, 642, 795, 795, 834, 834, 851, 851, 987, 987, 1013, 1013, 1047, 1047], "q = (0, 0, 1/2)": [52, 52, 72, 72, 84, 84, 123, 123, 156, 156, 162, 162, 184, 184, 209, 209, 218, 218, 247, 247, 278, 278, 291, 291, 316, 316, 355, 355, 452, 452, 467, 467, 474, 474, 499, 499, 511, 511, 628, 628, 642, 642, 796, 796, 828, 828, 851, 851, 948, 948, 1009, 1009, 1045, 1045], "q = (0, 1/2, 1/2)": [53, 53, 73, 73, 74, 74, 110, 110, 124, 124, 165, 165, 191, 191, 210, 210, 232, 232, 242, 242, 286, 286, 288, 288, 297, 297, 367, 367, 401, 401, 469, 469, 481, 481, 498, 498, 499, 499, 622, 622, 650, 650, 791, 791, 826, 826, 861, 861, 956, 956, 1010, 1010, 1045, 1045], "q = (1/2, 1/2, 0)": [64, 64, 72, 72, 116, 116, 140, 140, 163, 163, 170, 170, 198, 198, 219, 219, 230, 230, 251, 251, 272, 272, 297, 297, 322, 322, 325, 325, 390, 390, 475, 475, 483, 483, 487, 487, 501, 501, 629, 629, 641, 641, 788, 788, 812, 812, 854, 854, 984, 984, 998, 998, 1060, 1060], "q = (1/2, 0, 0)": [65, 67, 79, 105, 106, 116, 126, 135, 145, 149, 156, 168, 180, 198, 208, 211, 233, 240, 246, 250, 271, 285, 302, 306, 324, 335, 335, 341, 378, 399, 456, 470, 479, 481, 486, 490, 491, 491, 612, 631, 641, 658, 795, 803, 806, 836, 839, 848, 977, 988, 1002, 1011, 1043, 1066], "q = (1/2, 0, 1/2)": [73, 73, 86, 86, 101, 101, 139, 139, 165, 165, 181, 181, 190, 190, 224, 224, 236, 236, 250, 250, 265, 265, 301, 301, 311, 311, 325, 325, 408, 408, 475, 475, 483, 483, 492, 492, 495, 495, 627, 627, 639, 639, 791, 791, 817, 817, 861, 861, 976, 976, 996, 996, 1064, 1064], "q = (1/2, 1/2, 1/2)": [80, 80, 82, 82, 92, 92, 128, 128, 166, 166, 168, 168, 196, 196, 201, 201, 238, 238, 249, 249, 266, 266, 291, 291, 336, 336, 344, 344, 390, 390, 463, 463, 480, 480, 489, 489, 500, 500, 628, 628, 646, 646, 796, 796, 818, 818, 857, 857, 978, 978, 992, 992, 1066, 1066]}, "dispersion_cm-1": {"(ζ, 0, 0)": {"ζ = 0": [0, 0, 0, 47, 64, 70, 101, 126, 126, 131, 155, 176, 194, 201, 206, 218, 218, 246, 248, 257, 279, 286, 301, 303, 312, 322, 369, 381, 391, 445, 469, 479, 480, 483, 488, 490, 493, 543, 609, 638, 644, 648, 791, 802, 835, 836, 837, 841, 970, 989, 1003, 1030, 1051, 1053], "ζ = 1/4*": [62, 68, 71, 84, 98, 111, 119, 133, 134, 157, 160, 178, 190, 196, 205, 207, 238, 239, 244, 248, 261, 288, 290, 303, 316, 335, 348, 351, 380, 414, 465, 473, 482, 483, 490, 493, 496, 516, 626, 630, 633, 648, 789, 803, 823, 839, 842, 843, 976, 987, 1002, 1020, 1044, 1061], "ζ = 1/2": [65, 67, 79, 105, 106, 116, 126, 135, 145, 149, 156, 168, 180, 198, 208, 211, 233, 240, 246, 250, 271, 285, 302, 306, 324, 335, 335, 341, 378, 399, 456, 470, 479, 481, 486, 490, 491, 491, 612, 631, 641, 658, 795, 803, 806, 836, 839, 848, 977, 988, 1002, 1011, 1043, 1066]}, "(0, ζ, 0)": {"ζ = 0": [0, 0, 0, 49, 64, 70, 101, 126, 131, 131, 156, 170, 194, 201, 202, 218, 218, 238, 246, 268, 279, 285, 286, 303, 313, 322, 377, 381, 384, 438, 469, 479, 480, 483, 490, 493, 502, 529, 609, 638, 644, 650, 790, 802, 831, 836, 837, 863, 986, 989, 1003, 1030, 1033, 1051], "ζ = 1/4*": [19, 41, 56, 57, 72, 85, 101, 107, 129, 149, 159, 168, 193, 194, 201, 218, 220, 241, 246, 266, 275, 278, 293, 303, 317, 318, 351, 376, 411, 437, 471, 474, 475, 485, 488, 495, 509, 525, 616, 636, 643, 647, 791, 800, 832, 836, 842, 859, 986, 988, 1006, 1022, 1041, 1050], "ζ = 1/2": [33, 33, 76, 76, 88, 88, 103, 103, 146, 146, 160, 160, 188, 188, 211, 211, 228, 228, 262, 262, 271, 271, 299, 299, 316, 316, 356, 356, 431, 431, 468, 468, 480, 480, 492, 492, 518, 518, 629, 629, 642, 642, 795, 795, 834, 834, 851, 851, 987, 987, 1013, 1013, 1047, 1047]}, "(0, 0, ζ)": {"ζ = 0": [0, 0, 0, 47, 64, 70, 101, 126, 126, 139, 155, 178, 194, 201, 211, 218, 218, 242, 246, 248, 279, 286, 296, 301, 303, 322, 337, 381, 391, 469, 472, 479, 483, 488, 488, 490, 493, 524, 609, 638, 644, 658, 791, 802, 835, 836, 837, 853, 910, 989, 1003, 1027, 1030, 1051], "ζ = 1/4*": [29, 50, 54, 57, 76, 81, 97, 127, 135, 147, 159, 173, 184, 205, 209, 217, 217, 227, 245, 251, 272, 289, 289, 298, 313, 314, 354, 354, 423, 463, 470, 474, 477, 480, 488, 498, 506, 518, 616, 634, 644, 652, 792, 801, 829, 832, 844, 853, 922, 976, 1005, 1018, 1038, 1049], "ζ = 1/2": [52, 52, 72, 72, 84, 84, 123, 123, 156, 156, 162, 162, 184, 184, 209, 209, 218, 218, 247, 247, 278, 278, 291, 291, 316, 316, 355, 355, 452, 452, 467, 467, 474, 474, 499, 499, 511, 511, 628, 628, 642, 642, 796, 796, 828, 828, 851, 851, 948, 948, 1009, 1009, 1045, 1045]}}, "density_of_states": {"bin_width_cm-1": 100, "percent_of_modes": [10, 16, 18, 11, 14, 3, 7, 3, 8, 5, 6]}, "mean_frequency_cm-1": 441, "mean_frequency_by_element_cm-1": {"Ti": 302, "S": 491, "O": 448}, "debye_temperature_of_the_mean_frequency_K": 846, "widest_gap_cm-1": 112, "branch_groups": [{"branches": 38, "range_cm-1": [0, 548], "kinetic_energy_percent": {"O": 67, "S": 18, "Ti": 15}}, {"branches": 4, "range_cm-1": [609, 675], "kinetic_energy_percent": {"O": 58, "S": 37}}, {"branches": 6, "range_cm-1": [787, 878], "kinetic_energy_percent": {"O": 58, "S": 39}}, {"branches": 6, "range_cm-1": [906, 1074], "kinetic_energy_percent": {"O": 79, "S": 21}}], "zero_point_energy_meV_per_atom": 82.1, "vibrational_free_energy_meV_per_atom": {"50 K": 82, "100 K": 80, "200 K": 71, "298 K": 55, "600 K": -25, "1000 K": -185}, "vibrational_entropy_J_per_K_mol_atoms": {"50 K": 1.6, "100 K": 5.1, "200 K": 12.2, "298 K": 18.3, "600 K": 32.2, "1000 K": 44.0}, "isochoric_heat_capacity_J_per_K_mol_atoms": {"50 K": 3.0, "100 K": 7.3, "200 K": 13.4, "298 K": 17.1, "600 K": 22.1, "1000 K": 23.8}, "isochoric_specific_heat_at_298_K_J_per_g_K": 0.742, "mean_on_site_force_constant_N_per_m": {"Ti": 343, "S": 644, "O": 277}, "rms_displacement_along_one_axis_at_298_K_Å": null, "rms_displacement_along_one_axis_at_0_K_Å": null, "rms_displacement_by_axis_at_298_K_Å": null}, "ground_state": {"method": "r²SCAN+U", "program": "dft", "energy_above_hull_meV_per_atom": 62, "magnetic_order": "none"}, "notes_on_the_results": {"notes": ["No mode is imaginary at the wavevectors that were calculated. Between them the interpolation dips to 33i cm⁻¹ in a few modes, which is probably its own error. Calculated directly at q = (1/5, 0, −2/5), where it gave 32i, the lowest mode is 52 cm⁻¹.", "The zone's boundary is listed only where a wave doubles the cell. The softest mode there has 61% of its kinetic energy on O, 21% on Ti and 18% on S. O moves furthest.", "The displacements are unsettled and may be far off, and the sums at 50 to 200 K are less sure than the rest, since they rest on the longest waves, which the interpolation makes too soft."]}, "run_times": {"this_property": ["r²SCAN+U single point, 2 runs (18 atoms): 21 s (96 k-points) and 21 s (120 k-points) on 4 vCPUs (AMD EPYC).", "r²SCAN+U single point, 145 runs: from 8 s (18 atoms, 96 k-points) to 72 s (90 atoms, 24 k-points) on 16 vCPUs (AMD EPYC), summing to 51 min.", "r²SCAN+U DFPT permittivity and Born charges with their ground state (18 atoms, 72 k-points, further k-points of its own for the field's response): 27 s on 16 vCPUs (AMD EPYC).", "phonopy, phonon spectrum and thermal properties from given force constants (18 atoms): 7 s on 4 vCPUs (AMD EPYC).", "phonopy, phonon density of states from given force constants (18 atoms): 4 s on 4 vCPUs (AMD EPYC).", "phonopy, phonon dispersion from given force constants (18 atoms): 2 s on 4 vCPUs (AMD EPYC).", "Together these used 14 vCPU-hours."]}}